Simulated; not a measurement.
{"material": "amorphous Ga₀.₆Hf₀.₄O₁.₇ on Si", "family": "amorphous insulators on silicon, germanium and other cubic channels", "design": {"channel": "Si", "host": "Ga", "guest": "Hf", "share": 0.4, "nitrogen": 0}, "what": "one cell of amorphous Ga₀.₆Hf₀.₄O₁.₇", "formula": "Ga24Hf16O68", "method": "Quenched from the melt with the learned potential PET-MAD, which also gave the vibrations, and relaxed with its cell in r²SCAN (our DFT code). The gap with vibrations is from one snapshot, so its difference from the gap at rest is noisy. A gap is at Γ. It passes over one filled level for every 20 anions, and up to as many empty ones that are spread over fewer than ten atoms. The optical permittivity is from r²SCAN in VASP.", "check_against_measurements": {"summary": "This method failed its check, against internal photoemission from one group on 12 channels and photoemission from seven groups on silicon. Between channels, a change in the insulator's conduction edge over the channel's valence edge was 0.68 eV off (root mean square), where 0.5 was allowed and predicting no change gives 0.70. A change of insulator was 0.69 eV off for electrons, against 0.64, and 0.87 for holes, against 0.92. Without silica, both were about twice as far off as predicting no change. Against internal photoemission, the conduction edges of insulators other than silica lay 0.5 eV too low on silicon, on average, and 0.5 eV too high on germanium. Barriers for holes were 0.7 eV too high on average, and Al₂O₃'s and HfO₂'s on silicon 0.9 to 2.3 eV too high. Nine of the alloy channels weren't compared, SiGe among them. The channel's gap, which the barrier for electrons subtracts, is unchecked, as are the density, the permittivity and the bonds.", "properties": {}}, "caveats": ["By our own rule, a cell is partly crystallised if its cations' strongest Bragg peak is over half a perfect crystal's. Glassy ones have 0.15 to 0.4 of it, and some lie between.", "The hybrid's gaps of these glasses can miss those of real films by about 2 eV either way. Silica's is 9.9 eV against a measured 8.9 (Afanas'ev and Stesmans, 2000)."], "quench_ps": 14.4, "partly_crystallised": false, "density_g_cm3": 6.848, "optical_permittivity_zz": 3.735, "gap_ev": {"r2scan": 3.495, "hse06": 4.593, "dielectric_dependent_pbe0": 5.51, "dielectric_dependent_pbe0_with_vibrations": 5.39}, "cations": {"Ga": {"anions_around": 4.708, "median_bond_angstrom": 1.913}, "Hf": {"anions_around": 6.438, "median_bond_angstrom": 2.112}}, "largest_force_left_ev_angstrom": 0.049, "structure_from_learned_potential": {"lattice_angstrom": [[11.079, 0.0, 0.0], [0.0, 11.079, 0.0], [0.0, 0.0, 11.079]], "sites_fractional": [["Hf", 0.5816, 0.4115, 0.323], ["Ga", 0.501, 0.3798, 0.6447], ["Hf", 0.8597, 0.423, 0.094], ["O", 0.6349, 0.171, 0.9503], ["Ga", 0.8631, 0.3989, 0.4589], ["O", 0.1108, 0.6461, 0.7277], ["Ga", 0.3761, 0.1983, 0.801], ["Hf", 0.1828, 0.5744, 0.1094], ["O", 0.5992, 0.2271, 0.2845], ["O", 0.7537, 0.3737, 0.2247], ["O", 0.3567, 0.5138, 0.0879], ["Hf", 0.7741, 0.8579, 0.9481], ["O", 0.5354, 0.2879, 0.7796], ["O", 0.3951, 0.612, 0.8152], ["O", 0.2079, 0.552, 0.293], ["O", 0.8694, 0.017, 0.9602], ["Hf", 0.6394, 0.0637, 0.7989], ["O", 0.5832, 0.5267, 0.9305], ["Ga", 0.814, 0.172, 0.9822], ["Hf", 0.1576, 0.7969, 0.6061], ["Ga", 0.0795, 0.4469, 0.34], ["Ga", 0.9328, 0.6989, 0.4579], ["O", 0.1222, 0.41, 0.7099], ["O", 0.2051, 0.365, 0.4454], ["Hf", 0.0698, 0.155, 0.2287], ["O", 0.1871, 0.1153, 0.3617], ["O", 0.2147, 0.2799, 0.1905], ["Ga", 0.5023, 0.5875, 0.0654], ["Ga", 0.3024, 0.2519, 0.3437], ["O", 0.9537, 0.8302, 0.8891], ["O", 0.246, 0.6636, 0.5217], ["O", 0.4009, 0.388, 0.3138], ["O", 0.3361, 0.3659, 0.8585], ["O", 0.3053, 0.1986, 0.6521], ["O", 0.6195, 0.8052, 0.3206], ["Hf", 0.9559, 0.0074, 0.7858], ["O", 0.5288, 0.9635, 0.5306], ["Ga", 0.8201, 0.7959, 0.6737], ["O", 0.6453, 0.7339, 0.5942], ["Ga", 0.6631, 0.9472, 0.2196], ["Hf", 0.8014, 0.1926, 0.2835], ["O", 0.1655, 0.4413, 0.9879], ["O", 0.0447, 0.8276, 0.4488], ["O", 0.0626, 0.7157, 0.0854], ["O", 0.1166, 0.0471, 0.1083], ["Hf", 0.326, 0.5308, 0.4413], ["Ga", 0.8241, 0.2042, 0.6287], ["O", 0.6198, 0.9352, 0.9249], ["O", 0.9423, 0.0853, 0.5995], ["O", 0.8064, 0.5991, 0.1013], ["O", 0.4074, 0.1292, 0.3979], ["Ga", 0.9406, 0.6646, 0.1747], ["O", 0.3217, 0.8753, 0.276], ["O", 0.9888, 0.5298, 0.4568], ["O", 0.8308, 0.1639, 0.7979], ["O", 0.4576, 0.052, 0.7626], ["O", 0.305, 0.917, 0.9978], ["O", 0.4545, 0.7478, 0.0454], ["O", 0.9369, 0.0655, 0.3276], ["O", 0.5015, 0.3123, 0.0677], ["O", 0.5148, 0.0073, 0.1577], ["Ga", 0.2007, 0.0442, 0.9701], ["O", 0.21, 0.6652, 0.9353], ["O", 0.0155, 0.5007, 0.1801], ["Ga", 0.3036, 0.9922, 0.3875], ["Ga", 0.7031, 0.6891, 0.2256], ["Ga", 0.2221, 0.3266, 0.609], ["O", 0.7314, 0.0966, 0.142], ["O", 0.5472, 0.3237, 0.4969], ["O", 0.5893, 0.5658, 0.2051], ["O", 0.6055, 0.5101, 0.6701], ["O", 0.7716, 0.936, 0.7499], ["O", 0.8775, 0.6487, 0.6134], ["Ga", 0.409, 0.9328, 0.6524], ["Hf", 0.5794, 0.6536, 0.7784], ["Ga", 0.6494, 0.8648, 0.474], ["Hf", 0.2427, 0.5127, 0.8187], ["O", 0.8161, 0.8591, 0.5045], ["O", 0.7709, 0.3491, 0.959], ["O", 0.9939, 0.8651, 0.6692], ["O", 0.9211, 0.2366, 0.119], ["O", 0.9564, 0.5472, 0.8773], ["O", 0.256, 0.8584, 0.7494], ["O", 0.741, 0.8272, 0.1271], ["O", 0.6963, 0.031, 0.3657], ["O", 0.5013, 0.564, 0.4333], ["Ga", 0.6384, 0.5866, 0.524], ["Ga", 0.6024, 0.3525, 0.9253], ["Ga", 0.3976, 0.889, 0.1354], ["Hf", 0.5815, 0.1416, 0.4628], ["O", 0.4856, 0.8105, 0.7547], ["O", 0.3481, 0.4505, 0.6185], ["O", 0.877, 0.3709, 0.6273], ["O", 0.6672, 0.1357, 0.6262], ["O", 0.1116, 0.0656, 0.8379], ["O", 0.8571, 0.6988, 0.3102], ["Ga", 0.0409, 0.6959, 0.8964], ["Ga", 0.571, 0.1611, 0.1151], ["O", 0.971, 0.3157, 0.3442], ["O", 0.7741, 0.2457, 0.4559], ["Ga", 0.9429, 0.9716, 0.4738], ["Hf", 0.3498, 0.7846, 0.88], ["Hf", 0.3153, 0.3326, 0.042], ["Hf", 0.9701, 0.5141, 0.7042], ["O", 0.2822, 0.9248, 0.5385], ["O", 0.3196, 0.165, 0.9605], ["O", 0.7295, 0.4979, 0.4219], ["O", 0.7396, 0.7167, 0.8262]]}, "structure_after_r2scan": {"lattice_angstrom": [[11.373, -0.03, -0.052], [-0.03, 10.944, 0.152], [-0.052, 0.152, 10.946]], "sites_fractional": [["Hf", 0.5805, 0.4106, 0.3214], ["Ga", 0.4977, 0.3777, 0.6426], ["Hf", 0.8599, 0.4225, 0.0909], ["O", 0.6321, 0.1673, 0.9538], ["Ga", 0.8576, 0.4062, 0.4566], ["O", 0.1095, 0.6515, 0.7224], ["Ga", 0.3755, 0.1946, 0.8056], ["Hf", 0.1782, 0.5746, 0.1063], ["O", 0.6012, 0.2264, 0.2832], ["O", 0.758, 0.3745, 0.2251], ["O", 0.3519, 0.5169, 0.0884], ["Hf", 0.7767, 0.8499, 0.9463], ["O", 0.5286, 0.2876, 0.7832], ["O", 0.3883, 0.6107, 0.8141], ["O", 0.2035, 0.5529, 0.2917], ["O", 0.8702, 0.0069, 0.9637], ["Hf", 0.6383, 0.0623, 0.8017], ["O", 0.5741, 0.5236, 0.9324], ["Ga", 0.8128, 0.1642, 0.9878], ["Hf", 0.1671, 0.7996, 0.5983], ["Ga", 0.0761, 0.4498, 0.3464], ["Ga", 0.9303, 0.7061, 0.4615], ["O", 0.1237, 0.4119, 0.7041], ["O", 0.204, 0.3633, 0.4432], ["Hf", 0.0716, 0.1513, 0.2317], ["O", 0.1913, 0.1108, 0.3645], ["O", 0.2133, 0.2781, 0.1898], ["Ga", 0.4969, 0.5858, 0.0675], ["Ga", 0.301, 0.2524, 0.3435], ["O", 0.9414, 0.8203, 0.8524], ["O", 0.2533, 0.6613, 0.5198], ["O", 0.4023, 0.3864, 0.31], ["O", 0.3311, 0.3646, 0.8587], ["O", 0.2994, 0.1919, 0.6585], ["O", 0.6298, 0.8005, 0.3238], ["Hf", 0.9541, 0.0128, 0.7815], ["O", 0.5372, 0.9637, 0.531], ["Ga", 0.7955, 0.7846, 0.6808], ["O", 0.647, 0.7368, 0.5933], ["Ga", 0.6696, 0.9449, 0.2182], ["Hf", 0.8088, 0.1922, 0.2902], ["O", 0.1674, 0.4393, 0.9885], ["O", 0.0501, 0.8188, 0.4445], ["O", 0.0555, 0.7163, 0.0733], ["O", 0.1168, 0.0389, 0.1171], ["Hf", 0.3266, 0.5311, 0.4362], ["Ga", 0.8133, 0.2133, 0.6334], ["O", 0.6262, 0.9268, 0.9255], ["O", 0.9308, 0.1036, 0.6047], ["O", 0.8087, 0.6014, 0.0978], ["O", 0.4099, 0.1303, 0.3944], ["Ga", 0.9415, 0.6644, 0.1729], ["O", 0.3295, 0.8736, 0.2728], ["O", 0.9862, 0.5316, 0.4636], ["O", 0.8231, 0.1647, 0.8056], ["O", 0.4603, 0.0506, 0.7653], ["O", 0.3049, 0.9151, 0.9991], ["O", 0.458, 0.7486, 0.0423], ["O", 0.9425, 0.0673, 0.3392], ["O", 0.4997, 0.3119, 0.0686], ["O", 0.5228, 0.0032, 0.1586], ["Ga", 0.1982, 0.0414, 0.9767], ["O", 0.2073, 0.6678, 0.932], ["O", 0.0149, 0.5012, 0.1793], ["Ga", 0.3104, 0.9914, 0.3812], ["Ga", 0.7091, 0.6845, 0.2267], ["Ga", 0.2225, 0.3238, 0.6101], ["O", 0.736, 0.0998, 0.1455], ["O", 0.5461, 0.3231, 0.496], ["O", 0.5925, 0.5652, 0.2018], ["O", 0.5962, 0.5116, 0.6665], ["O", 0.7717, 0.9362, 0.7465], ["O", 0.8803, 0.6549, 0.6213], ["Ga", 0.4166, 0.9338, 0.6501], ["Hf", 0.569, 0.6471, 0.7811], ["Ga", 0.662, 0.8737, 0.4716], ["Hf", 0.2382, 0.5129, 0.818], ["O", 0.825, 0.8594, 0.5102], ["O", 0.7645, 0.3491, 0.9615], ["O", 0.0291, 0.9096, 0.6465], ["O", 0.9245, 0.2355, 0.1211], ["O", 0.9615, 0.5425, 0.8762], ["O", 0.257, 0.862, 0.7483], ["O", 0.7449, 0.827, 0.1278], ["O", 0.6992, 0.0292, 0.3687], ["O", 0.4982, 0.5656, 0.4272], ["Ga", 0.6305, 0.5915, 0.5183], ["Ga", 0.6005, 0.3493, 0.9276], ["Ga", 0.406, 0.8869, 0.1322], ["Hf", 0.5812, 0.1413, 0.4611], ["O", 0.4846, 0.8088, 0.7541], ["O", 0.3489, 0.4442, 0.6125], ["O", 0.8683, 0.3785, 0.63], ["O", 0.6624, 0.1419, 0.6291], ["O", 0.1006, 0.0693, 0.8511], ["O", 0.8606, 0.6956, 0.3091], ["Ga", 0.0403, 0.6971, 0.8885], ["Ga", 0.574, 0.1616, 0.1197], ["O", 0.9666, 0.3196, 0.3503], ["O", 0.768, 0.2526, 0.456], ["Ga", 0.9562, 0.9731, 0.4949], ["Hf", 0.3468, 0.7852, 0.8783], ["Hf", 0.3164, 0.3319, 0.0444], ["Hf", 0.9722, 0.5132, 0.7005], ["O", 0.2971, 0.9204, 0.5339], ["O", 0.3182, 0.1611, 0.9666], ["O", 0.7242, 0.5045, 0.42], ["O", 0.7274, 0.7081, 0.829]]}, "run_times": ["r²SCAN and HSE06 on the channel's crystal in our DFT code (8 atoms): 26 s on 16 vCPUs (Intel Xeon).", "melt, quench and vibrations of the glass with PET-MAD, 6 runs (108 atoms): 5,828 to 6,264 s each on 4 vCPUs (AMD EPYC).", "r²SCAN relaxation of the glass in our DFT code, 6 runs (108 atoms): 236 to 1,474 s each on 16 vCPUs (AMD EPYC, Intel Xeon).", "levels of the glass in our DFT code, once with HSE06 and twice with dielectric-dependent PBE0, 6 runs (108 atoms): 441 to 980 s each on 16 vCPUs (AMD EPYC, Intel Xeon).", "melt and quench of the insulator on the channel with PET-MAD, 10 runs (231 atoms): 1,062 to 1,667 s each on 16 vCPUs (AMD EPYC).", "r²SCAN relaxation of the stack in our DFT code, 10 runs (231 atoms): 153 to 307 s each on 16 vCPUs (AMD EPYC, Intel Xeon)."]}